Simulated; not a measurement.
{"material": "amorphous ScYO₃ on 4H-SiC", "family": "amorphous insulators on GaN and silicon carbide", "design": {"channel": "4H-SiC", "host": "Y", "guest": "Sc", "share": 0.5, "nitrogen": 0}, "what": "one periodic stack of partly crystallised ScYO₃ and 4H-SiC(0001), with two interfaces", "formula": "Sc19Y19C120H24O69Si120", "method": "Quenched from the melt with the learned potential PET-MAD, and partly relaxed in r²SCAN with the channel's inner planes held. The barriers use this stack's line-up, HSE06 edges for the channel, and dielectric-dependent PBE0 edges for the vibrating glass. The channel is two mirrored halves, whose backs are capped with hydrogen and face each other across a gap.", "check_against_measurements": {"summary": "Barriers for holes were compared with 18 photoemission values from three groups, mostly of simple oxides on GaN. A change of insulator within one group's values was 0.63 eV off, against 1.03 eV for predicting no change, but among the metal oxides alone it was hardly better than predicting no change. Barriers for electrons failed the same check (1.6 eV off, no better than no change), and oxynitrides, the interface's own dipole and the other properties are unchecked.", "properties": {"barrier for holes": {"bar": "missed, with an error in a change of 0.63 eV, where 0.5 was allowed and predicting no change gives 1.03", "least_change_taken_as_resolved": "0.65 eV"}}, "failed": {"barrier for electrons": "an error in a change of 1.63 eV, against a bar of 0.50 and 1.60 for predicting no change"}}, "known_limit": "Against 12 measured cases on GaN and SiC, ten of this method's conduction edges were within about 0.8 eV, as often high as low. MgO's was about 3 eV too low, and that of an oxide of Al and Ti 1.5 eV too high. So a change in the barrier for electrons between insulators was no better than predicting none.", "caveats": ["By our own rule, a cell is partly crystallised if its cations' strongest Bragg peak is over half a perfect crystal's. Glassy ones have 0.15 to 0.4 of it, and some lie between.", "The hybrid's gaps of these glasses can miss those of real films by about 2 eV either way. Silica's is 9.9 eV against a measured 8.9 (Afanas'ev and Stesmans, 2000), and MgO's barriers on GaN are 2.3 eV for holes and 0.1 for electrons, against a measured 1.2 and 2.8 (Supardan and colleagues, 2019)."], "quench_ps": 13.8, "partly_crystallised": true, "strongest_bragg_peak_of_the_cations": 0.685, "barriers_ev": {"electrons": 0.481, "holes": 2.263}, "r2scan_gap_at_one_k_point_ev": 2.858, "largest_force_left_ev_angstrom": 0.07, "structure_from_learned_potential": {"lattice_angstrom": [[9.228, 5.328, 0.0], [-9.228, 5.328, 0.0], [0.0, 0.0, 44.328]], "sites_fractional": [["Si", 0.9999, 0.4993, 0.6187], ["Si", 0.1692, 0.8334, 0.6181], ["Si", 0.0024, 0.0013, 0.6196], ["Si", 0.1646, 0.3344, 0.6194], ["Si", 0.3429, 0.6695, 0.6183], ["Si", 0.3313, 0.1731, 0.6185], ["Si", 0.5059, 0.503, 0.6189], ["Si", 0.6713, 0.8335, 0.6193], ["Si", 0.4951, 0.0039, 0.6179], ["Si", 0.6588, 0.3309, 0.6182], ["Si", 0.8391, 0.6686, 0.619], ["Si", 0.8278, 0.1668, 0.619], ["C", 0.17, 0.6659, 0.6048], ["C", 0.3304, 0.0034, 0.604], ["C", 0.1641, 0.1685, 0.6045], ["C", 0.3354, 0.4992, 0.605], ["C", 0.5053, 0.8388, 0.6048], ["C", 0.4983, 0.3354, 0.6034], ["C", 0.6713, 0.6687, 0.6045], ["C", 0.8351, 0.0019, 0.6054], ["C", 0.664, 0.1674, 0.6039], ["C", 0.8322, 0.4987, 0.6051], ["C", 0.0026, 0.8352, 0.6045], ["C", 0.9976, 0.3325, 0.6048], ["Si", 0.1672, 0.6663, 0.5618], ["Si", 0.3326, 0.0007, 0.5615], ["Si", 0.166, 0.1669, 0.5618], ["Si", 0.3335, 0.4994, 0.5619], ["Si", 0.5012, 0.8345, 0.5618], ["Si", 0.4996, 0.3338, 0.5613], ["Si", 0.6675, 0.667, 0.5617], ["Si", 0.8337, 0.0003, 0.562], ["Si", 0.6662, 0.1668, 0.5614], ["Si", 0.8329, 0.4997, 0.5619], ["Si", 0.0003, 0.8339, 0.5617], ["Si", 0.9995, 0.333, 0.5618], ["C", 0.1667, 0.5, 0.5473], ["C", 0.3333, 0.8333, 0.5473], ["C", 0.1667, 1.0, 0.5473], ["C", 0.3333, 0.3333, 0.5473], ["C", 0.5, 0.6667, 0.5473], ["C", 0.5, 0.1667, 0.5473], ["C", 0.6667, 0.5, 0.5473], ["C", 0.8333, 0.8333, 0.5473], ["C", 0.6667, 1.0, 0.5473], ["C", 0.8333, 0.3333, 0.5473], ["C", 0.0, 0.6667, 0.5473], ["C", 0.0, 0.1667, 0.5473], ["Si", 0.1667, 0.5, 0.5046], ["Si", 0.3333, 0.8333, 0.5046], ["Si", 0.1667, 1.0, 0.5046], ["Si", 0.3333, 0.3333, 0.5046], ["Si", 0.5, 0.6667, 0.5046], ["Si", 0.5, 0.1667, 0.5046], ["Si", 0.6667, 0.5, 0.5046], ["Si", 0.8333, 0.8333, 0.5046], ["Si", 0.6667, 1.0, 0.5046], ["Si", 0.8333, 0.3333, 0.5046], ["Si", 0.0, 0.6667, 0.5046], ["Si", 0.0, 0.1667, 0.5046], ["C", 0.1667, 0.6667, 0.4904], ["C", 0.3333, 0.0, 0.4904], ["C", 0.1667, 0.1667, 0.4904], ["C", 0.3333, 0.5, 0.4904], ["C", 0.5, 0.8333, 0.4904], ["C", 0.5, 0.3333, 0.4904], ["C", 0.6667, 0.6667, 0.4904], ["C", 0.8333, 0.0, 0.4904], ["C", 0.6667, 0.1667, 0.4904], ["C", 0.8333, 0.5, 0.4904], ["C", 0.0, 0.8333, 0.4904], ["C", 0.0, 0.3333, 0.4904], ["Si", 0.1667, 0.6667, 0.4478], ["Si", 0.3333, 0.0, 0.4478], ["Si", 0.1667, 0.1667, 0.4478], ["Si", 0.3333, 0.5, 0.4478], ["Si", 0.5, 0.8333, 0.4478], ["Si", 0.5, 0.3333, 0.4478], ["Si", 0.6667, 0.6667, 0.4478], ["Si", 0.8333, 0.0, 0.4478], ["Si", 0.6667, 0.1667, 0.4478], ["Si", 0.8333, 0.5, 0.4478], ["Si", 0.0, 0.8333, 0.4478], ["Si", 0.0, 0.3333, 0.4478], ["C", 1.0, 0.5, 0.4337], ["C", 0.1667, 0.8333, 0.4337], ["C", 0.0, 0.0, 0.4337], ["C", 0.1667, 0.3333, 0.4337], ["C", 0.3333, 0.6667, 0.4337], ["C", 0.3333, 0.1667, 0.4337], ["C", 0.5, 0.5, 0.4337], ["C", 0.6667, 0.8333, 0.4337], ["C", 0.5, 1.0, 0.4337], ["C", 0.6667, 0.3333, 0.4337], ["C", 0.8333, 0.6667, 0.4337], ["C", 0.8333, 0.1667, 0.4337], ["Si", 1.0, 0.5, 0.391], ["Si", 0.1667, 0.8333, 0.391], ["Si", 0.0, 0.0, 0.391], ["Si", 0.1667, 0.3333, 0.391], ["Si", 0.3333, 0.6667, 0.391], ["Si", 0.3333, 0.1667, 0.391], ["Si", 0.5, 0.5, 0.391], ["Si", 0.6667, 0.8333, 0.391], ["Si", 0.5, 1.0, 0.391], ["Si", 0.6667, 0.3333, 0.391], ["Si", 0.8333, 0.6667, 0.391], ["Si", 0.8333, 0.1667, 0.391], ["C", 0.1667, 0.6667, 0.3768], ["C", 0.3333, 0.0, 0.3768], ["C", 0.1667, 0.1667, 0.3768], ["C", 0.3333, 0.5, 0.3768], ["C", 0.5, 0.8333, 0.3768], ["C", 0.5, 0.3333, 0.3768], ["C", 0.6667, 0.6667, 0.3768], ["C", 0.8333, 0.0, 0.3768], ["C", 0.6667, 0.1667, 0.3768], ["C", 0.8333, 0.5, 0.3768], ["C", 0.0, 0.8333, 0.3768], ["C", 0.0, 0.3333, 0.3768], ["H", 0.1667, 0.6667, 0.3526], ["H", 0.3333, 0.0, 0.3526], ["H", 0.1667, 0.1667, 0.3526], ["H", 0.3333, 0.5, 0.3526], ["H", 0.5, 0.8333, 0.3526], ["H", 0.5, 0.3333, 0.3526], ["H", 0.6667, 0.6667, 0.3526], ["H", 0.8333, 0.0, 0.3526], ["H", 0.6667, 0.1667, 0.3526], ["H", 0.8333, 0.5, 0.3526], ["H", 0.0, 0.8333, 0.3526], ["H", 0.0, 0.3333, 0.3526], ["Si", 0.0017, 0.5035, 0.9994], ["Si", 0.1657, 0.8337, 0.9991], ["Si", 0.0001, 0.0033, 0.0009], ["Si", 0.1653, 0.3361, 0.9998], ["Si", 0.3294, 0.667, 0.0004], ["Si", 0.33, 0.1714, 0.9987], ["Si", 0.4975, 0.5047, 0.9999], ["Si", 0.6676, 0.8345, 0.0016], ["Si", 0.5011, 0.0051, 0.9987], ["Si", 0.6722, 0.3374, 0.9993], ["Si", 0.8335, 0.6685, 0.9989], ["Si", 0.8344, 0.1679, 0.0011], ["C", 0.1658, 0.6692, 0.0144], ["C", 0.333, 0.0037, 0.0125], ["C", 0.1664, 0.1697, 0.0144], ["C", 0.3317, 0.5023, 0.0146], ["C", 0.4992, 0.8362, 0.0134], ["C", 0.5009, 0.3361, 0.0125], ["C", 0.6665, 0.6676, 0.0143], ["C", 0.8331, 0.001, 0.0151], ["C", 0.6666, 0.1683, 0.014], ["C", 0.8352, 0.5033, 0.0138], ["C", 0.0004, 0.8353, 0.0136], ["C", 0.9995, 0.336, 0.0142], ["Si", 0.1662, 0.6669, 0.0568], ["Si", 0.3333, 0.0008, 0.0561], ["Si", 0.167, 0.1673, 0.0568], ["Si", 0.333, 0.5004, 0.0569], ["Si", 0.4997, 0.834, 0.0566], ["Si", 0.5001, 0.3337, 0.0561], ["Si", 0.6667, 0.6665, 0.0568], ["Si", 0.8334, 0.0002, 0.0573], ["Si", 0.6664, 0.1669, 0.0567], ["Si", 0.8337, 0.5006, 0.0565], ["Si", 0.0001, 0.8333, 0.0565], ["Si", 0.0, 0.3341, 0.0567], ["C", 0.1667, 0.5, 0.0709], ["C", 0.3333, 0.8333, 0.0709], ["C", 0.1667, 1.0, 0.0709], ["C", 0.3333, 0.3333, 0.0709], ["C", 0.5, 0.6667, 0.0709], ["C", 0.5, 0.1667, 0.0709], ["C", 0.6667, 0.5, 0.0709], ["C", 0.8333, 0.8333, 0.0709], ["C", 0.6667, 1.0, 0.0709], ["C", 0.8333, 0.3333, 0.0709], ["C", 0.0, 0.6667, 0.0709], ["C", 0.0, 0.1667, 0.0709], ["Si", 0.1667, 0.5, 0.1136], ["Si", 0.3333, 0.8333, 0.1136], ["Si", 0.1667, 1.0, 0.1136], ["Si", 0.3333, 0.3333, 0.1136], ["Si", 0.5, 0.6667, 0.1136], ["Si", 0.5, 0.1667, 0.1136], ["Si", 0.6667, 0.5, 0.1136], ["Si", 0.8333, 0.8333, 0.1136], ["Si", 0.6667, 1.0, 0.1136], ["Si", 0.8333, 0.3333, 0.1136], ["Si", 0.0, 0.6667, 0.1136], ["Si", 0.0, 0.1667, 0.1136], ["C", 0.1667, 0.6667, 0.1278], ["C", 0.3333, 0.0, 0.1278], ["C", 0.1667, 0.1667, 0.1278], ["C", 0.3333, 0.5, 0.1278], ["C", 0.5, 0.8333, 0.1278], ["C", 0.5, 0.3333, 0.1278], ["C", 0.6667, 0.6667, 0.1278], ["C", 0.8333, 0.0, 0.1278], ["C", 0.6667, 0.1667, 0.1278], ["C", 0.8333, 0.5, 0.1278], ["C", 0.0, 0.8333, 0.1278], ["C", 0.0, 0.3333, 0.1278], ["Si", 0.1667, 0.6667, 0.1704], ["Si", 0.3333, 0.0, 0.1704], ["Si", 0.1667, 0.1667, 0.1704], ["Si", 0.3333, 0.5, 0.1704], ["Si", 0.5, 0.8333, 0.1704], ["Si", 0.5, 0.3333, 0.1704], ["Si", 0.6667, 0.6667, 0.1704], ["Si", 0.8333, 0.0, 0.1704], ["Si", 0.6667, 0.1667, 0.1704], ["Si", 0.8333, 0.5, 0.1704], ["Si", 0.0, 0.8333, 0.1704], ["Si", 0.0, 0.3333, 0.1704], ["C", 1.0, 0.5, 0.1845], ["C", 0.1667, 0.8333, 0.1845], ["C", 0.0, 0.0, 0.1845], ["C", 0.1667, 0.3333, 0.1845], ["C", 0.3333, 0.6667, 0.1845], ["C", 0.3333, 0.1667, 0.1845], ["C", 0.5, 0.5, 0.1845], ["C", 0.6667, 0.8333, 0.1845], ["C", 0.5, 1.0, 0.1845], ["C", 0.6667, 0.3333, 0.1845], ["C", 0.8333, 0.6667, 0.1845], ["C", 0.8333, 0.1667, 0.1845], ["Si", 1.0, 0.5, 0.2272], ["Si", 0.1667, 0.8333, 0.2272], ["Si", 0.0, 0.0, 0.2272], ["Si", 0.1667, 0.3333, 0.2272], ["Si", 0.3333, 0.6667, 0.2272], ["Si", 0.3333, 0.1667, 0.2272], ["Si", 0.5, 0.5, 0.2272], ["Si", 0.6667, 0.8333, 0.2272], ["Si", 0.5, 1.0, 0.2272], ["Si", 0.6667, 0.3333, 0.2272], ["Si", 0.8333, 0.6667, 0.2272], ["Si", 0.8333, 0.1667, 0.2272], ["C", 0.1667, 0.6667, 0.2414], ["C", 0.3333, 0.0, 0.2414], ["C", 0.1667, 0.1667, 0.2414], ["C", 0.3333, 0.5, 0.2414], ["C", 0.5, 0.8333, 0.2414], ["C", 0.5, 0.3333, 0.2414], ["C", 0.6667, 0.6667, 0.2414], ["C", 0.8333, 0.0, 0.2414], ["C", 0.6667, 0.1667, 0.2414], ["C", 0.8333, 0.5, 0.2414], ["C", 0.0, 0.8333, 0.2414], ["C", 0.0, 0.3333, 0.2414], ["H", 0.1667, 0.6667, 0.2656], ["H", 0.3333, 0.0, 0.2656], ["H", 0.1667, 0.1667, 0.2656], ["H", 0.3333, 0.5, 0.2656], ["H", 0.5, 0.8333, 0.2656], ["H", 0.5, 0.3333, 0.2656], ["H", 0.6667, 0.6667, 0.2656], ["H", 0.8333, 0.0, 0.2656], ["H", 0.6667, 0.1667, 0.2656], ["H", 0.8333, 0.5, 0.2656], ["H", 0.0, 0.8333, 0.2656], ["H", 0.0, 0.3333, 0.2656], ["O", 0.9971, 0.0096, 0.9641], ["O", 0.6818, 0.2806, 0.8981], ["Sc", 0.1724, 0.6429, 0.8103], ["O", 0.1401, 0.2308, 0.7218], ["O", 0.8775, 0.8103, 0.7125], ["O", 0.1403, 0.3872, 0.8101], ["Y", 0.2691, 0.8616, 0.7443], ["O", 0.502, 0.9764, 0.8654], ["Y", 0.126, 0.966, 0.9295], ["O", 0.5414, 0.6096, 0.7145], ["O", 0.7607, 0.5178, 0.7173], ["O", 0.2018, 0.3457, 0.8975], ["O", 0.6805, 0.2446, 0.7747], ["Y", 0.5939, 0.9437, 0.6846], ["O", 0.0052, 0.5428, 0.7724], ["O", 0.8549, 0.6758, 0.6562], ["O", 0.48, 0.0125, 0.6548], ["Y", 0.9746, 0.1574, 0.6866], ["O", 0.3089, 0.7202, 0.7751], ["O", 0.3427, 0.7625, 0.9074], ["O", 0.3217, 0.6719, 0.9633], ["O", 0.5175, 0.3651, 0.7947], ["O", 0.6866, 0.3335, 0.9624], ["Y", 0.8411, 0.9086, 0.7527], ["Sc", 0.1485, 0.9788, 0.8054], ["O", 0.2461, 0.0119, 0.7094], ["O", 0.3347, 0.0478, 0.7731], ["O", 0.1207, 0.8047, 0.8986], ["O", 0.0444, 0.8727, 0.7653], ["O", 0.0843, 0.7184, 0.7139], ["Y", 0.8646, 0.3297, 0.9306], ["O", 0.3661, 0.4759, 0.7653], ["Y", 0.8056, 0.4406, 0.8036], ["Sc", 0.4694, 0.7698, 0.87], ["Y", 0.5796, 0.4728, 0.7482], ["O", 0.5041, 0.0093, 0.9609], ["O", 0.8099, 0.1105, 0.9038], ["Y", 0.5065, 0.1996, 0.9313], ["O", 0.1697, 0.8237, 0.6551], ["Sc", 0.4389, 0.6809, 0.7458], ["Y", 0.3448, 0.4167, 0.6896], ["O", 0.4484, 0.4894, 0.8395], ["O", 0.2478, 0.5317, 0.7165], ["O", 0.1446, 0.8118, 0.8324], ["Y", 0.6454, 0.6594, 0.8158], ["O", 0.4283, 0.2938, 0.7182], ["Y", 0.1951, 0.6478, 0.6826], ["Y", 0.5345, 0.3645, 0.8624], ["Y", 0.9708, 0.6509, 0.8659], ["O", 0.6803, 0.8278, 0.6568], ["Y", 0.8061, 0.3837, 0.6867], ["O", 0.9993, 0.4968, 0.6562], ["O", 0.5172, 0.4152, 0.9107], ["O", 0.1694, 0.3393, 0.9635], ["Sc", 0.3277, 0.3732, 0.8037], ["O", 0.3228, 0.0935, 0.9005], ["O", 0.4889, 0.514, 0.963], ["O", 0.367, 0.6763, 0.6548], ["O", 0.3324, 0.1926, 0.6552], ["Sc", 0.2499, 0.149, 0.7421], ["O", 0.3375, 0.1132, 0.8354], ["O", 0.009, 0.5088, 0.9624], ["O", 0.7748, 0.6068, 0.7794], ["O", 0.8373, 0.1615, 0.9642], ["O", 0.8967, 0.1864, 0.8473], ["Sc", 0.9284, 0.6588, 0.7458], ["O", 0.1754, 0.1739, 0.7865], ["Sc", 0.7533, 0.1692, 0.742], ["O", 0.6296, 0.7602, 0.7711], ["O", 0.0085, 0.0016, 0.6573], ["Sc", 0.3113, 0.3606, 0.9326], ["Sc", 0.7021, 0.6734, 0.6836], ["O", 0.9102, 0.9003, 0.9085], ["Y", 0.6641, 0.6369, 0.9306], ["O", 0.9259, 0.3195, 0.7188], ["Sc", 0.8318, 0.9972, 0.9376], ["Sc", 0.0542, 0.8655, 0.6852], ["Y", 0.8511, 0.97, 0.8672], ["Sc", 0.1541, 0.6692, 0.9301], ["O", 0.5241, 0.5139, 0.6559], ["O", 0.8268, 0.668, 0.9624], ["O", 0.6038, 0.7867, 0.9081], ["Y", 0.1089, 0.3991, 0.7521], ["O", 0.7473, 0.569, 0.8485], ["O", 0.8911, 0.1343, 0.7708], ["O", 0.8139, 0.164, 0.6563], ["O", 0.017, 0.5081, 0.8994], ["O", 0.1633, 0.8281, 0.9617], ["Sc", 0.9932, 0.1678, 0.8087], ["Sc", 0.3016, 0.9562, 0.867], ["O", 0.9857, 0.5068, 0.8355], ["O", 0.4191, 0.8279, 0.7169], ["Sc", 0.4983, 0.1724, 0.8008], ["O", 0.6349, 0.3164, 0.6549], ["O", 0.9757, 0.9795, 0.8266], ["Y", 0.1149, 0.4212, 0.863], ["O", 0.3213, 0.1771, 0.9609], ["O", 0.2827, 0.6443, 0.8478], ["O", 0.6528, 0.8223, 0.8455], ["O", 0.1572, 0.3328, 0.6569], ["Sc", 0.4469, 0.1532, 0.6849], ["O", 0.6473, 0.2642, 0.8364], ["Sc", 0.4858, 0.8255, 0.9396], ["O", 0.6691, 0.8356, 0.964], ["O", 0.6216, 0.1596, 0.7074], ["O", 0.7755, 0.0103, 0.717], ["Sc", 0.7007, 0.1589, 0.8663]]}, "structure_after_r2scan": {"lattice_angstrom": [[9.228, 5.328, 0.0], [-9.228, 5.328, 0.0], [0.0, 0.0, 44.328]], "sites_fractional": [["Si", 0.9974, 0.495, 0.6184], ["Si", 0.168, 0.8282, 0.6185], ["Si", 0.003, 0.9961, 0.6194], ["Si", 0.1632, 0.3307, 0.6194], ["Si", 0.342, 0.6686, 0.6182], ["Si", 0.3311, 0.1694, 0.6186], ["Si", 0.5037, 0.4997, 0.6181], ["Si", 0.671, 0.8309, 0.6182], ["Si", 0.4955, 0.0006, 0.6174], ["Si", 0.6587, 0.3277, 0.6184], ["Si", 0.8377, 0.6645, 0.6186], ["Si", 0.8287, 0.1636, 0.6189], ["C", 0.1686, 0.6623, 0.6047], ["C", 0.3297, 0.9998, 0.6042], ["C", 0.1643, 0.1656, 0.6046], ["C", 0.3338, 0.4975, 0.6051], ["C", 0.5049, 0.8361, 0.6043], ["C", 0.4978, 0.3323, 0.6035], ["C", 0.6702, 0.6656, 0.6041], ["C", 0.836, 0.9992, 0.6053], ["C", 0.6644, 0.1647, 0.6039], ["C", 0.8309, 0.4955, 0.6048], ["C", 0.0023, 0.8309, 0.6044], ["C", 0.9974, 0.3297, 0.6046], ["Si", 0.1669, 0.6656, 0.5618], ["Si", 0.3322, 0.0001, 0.5616], ["Si", 0.166, 0.1664, 0.5618], ["Si", 0.333, 0.499, 0.5619], ["Si", 0.5012, 0.8341, 0.5615], ["Si", 0.4995, 0.3331, 0.5613], ["Si", 0.6674, 0.6664, 0.5615], ["Si", 0.834, 0.0, 0.562], ["Si", 0.6664, 0.1664, 0.5615], ["Si", 0.8326, 0.499, 0.5618], ["Si", 0.0005, 0.8331, 0.5617], ["Si", 0.9995, 0.3325, 0.5618], ["C", 0.1667, 0.5, 0.5473], ["C", 0.3333, 0.8333, 0.5473], ["C", 0.1667, 1.0, 0.5473], ["C", 0.3333, 0.3333, 0.5473], ["C", 0.5, 0.6667, 0.5473], ["C", 0.5, 0.1667, 0.5473], ["C", 0.6667, 0.5, 0.5473], ["C", 0.8333, 0.8333, 0.5473], ["C", 0.6667, 1.0, 0.5473], ["C", 0.8333, 0.3333, 0.5473], ["C", 0.0, 0.6667, 0.5473], ["C", 0.0, 0.1667, 0.5473], ["Si", 0.1667, 0.5, 0.5046], ["Si", 0.3333, 0.8333, 0.5046], ["Si", 0.1667, 1.0, 0.5046], ["Si", 0.3333, 0.3333, 0.5046], ["Si", 0.5, 0.6667, 0.5046], ["Si", 0.5, 0.1667, 0.5046], ["Si", 0.6667, 0.5, 0.5046], ["Si", 0.8333, 0.8333, 0.5046], ["Si", 0.6667, 1.0, 0.5046], ["Si", 0.8333, 0.3333, 0.5046], ["Si", 0.0, 0.6667, 0.5046], ["Si", 0.0, 0.1667, 0.5046], ["C", 0.1667, 0.6667, 0.4904], ["C", 0.3333, 0.0, 0.4904], ["C", 0.1667, 0.1667, 0.4904], ["C", 0.3333, 0.5, 0.4904], ["C", 0.5, 0.8333, 0.4904], ["C", 0.5, 0.3333, 0.4904], ["C", 0.6667, 0.6667, 0.4904], ["C", 0.8333, 0.0, 0.4904], ["C", 0.6667, 0.1667, 0.4904], ["C", 0.8333, 0.5, 0.4904], ["C", 0.0, 0.8333, 0.4904], ["C", 0.0, 0.3333, 0.4904], ["Si", 0.1667, 0.6667, 0.4478], ["Si", 0.3333, 0.0, 0.4478], ["Si", 0.1667, 0.1667, 0.4478], ["Si", 0.3333, 0.5, 0.4478], ["Si", 0.5, 0.8333, 0.4478], ["Si", 0.5, 0.3333, 0.4478], ["Si", 0.6667, 0.6667, 0.4478], ["Si", 0.8333, 0.0, 0.4478], ["Si", 0.6667, 0.1667, 0.4478], ["Si", 0.8333, 0.5, 0.4478], ["Si", 0.0, 0.8333, 0.4478], ["Si", 0.0, 0.3333, 0.4478], ["C", 1.0, 0.5, 0.4337], ["C", 0.1667, 0.8333, 0.4337], ["C", 0.0, 0.0, 0.4337], ["C", 0.1667, 0.3333, 0.4337], ["C", 0.3333, 0.6667, 0.4337], ["C", 0.3333, 0.1667, 0.4337], ["C", 0.5, 0.5, 0.4337], ["C", 0.6667, 0.8333, 0.4337], ["C", 0.5, 1.0, 0.4337], ["C", 0.6667, 0.3333, 0.4337], ["C", 0.8333, 0.6667, 0.4337], ["C", 0.8333, 0.1667, 0.4337], ["Si", 1.0, 0.5, 0.391], ["Si", 0.1667, 0.8333, 0.391], ["Si", 0.0, 0.0, 0.391], ["Si", 0.1667, 0.3333, 0.391], ["Si", 0.3333, 0.6667, 0.391], ["Si", 0.3333, 0.1667, 0.391], ["Si", 0.5, 0.5, 0.391], ["Si", 0.6667, 0.8333, 0.391], ["Si", 0.5, 1.0, 0.391], ["Si", 0.6667, 0.3333, 0.391], ["Si", 0.8333, 0.6667, 0.391], ["Si", 0.8333, 0.1667, 0.391], ["C", 0.1667, 0.6667, 0.3768], ["C", 0.3333, 0.0, 0.3768], ["C", 0.1667, 0.1667, 0.3768], ["C", 0.3333, 0.5, 0.3768], ["C", 0.5, 0.8333, 0.3768], ["C", 0.5, 0.3333, 0.3768], ["C", 0.6667, 0.6667, 0.3768], ["C", 0.8333, 0.0, 0.3768], ["C", 0.6667, 0.1667, 0.3768], ["C", 0.8333, 0.5, 0.3768], ["C", 0.0, 0.8333, 0.3768], ["C", 0.0, 0.3333, 0.3768], ["H", 0.1667, 0.6667, 0.3526], ["H", 0.3333, 0.0, 0.3526], ["H", 0.1667, 0.1667, 0.3526], ["H", 0.3333, 0.5, 0.3526], ["H", 0.5, 0.8333, 0.3526], ["H", 0.5, 0.3333, 0.3526], ["H", 0.6667, 0.6667, 0.3526], ["H", 0.8333, 0.0, 0.3526], ["H", 0.6667, 0.1667, 0.3526], ["H", 0.8333, 0.5, 0.3526], ["H", 0.0, 0.8333, 0.3526], ["H", 0.0, 0.3333, 0.3526], ["Si", 0.0004, 0.5024, 0.9996], ["Si", 0.1654, 0.8326, 0.9991], ["Si", 0.0015, 0.003, 0.0012], ["Si", 0.165, 0.3356, 1.0], ["Si", 0.3291, 0.6655, 0.9999], ["Si", 0.3296, 0.1701, 0.999], ["Si", 0.4982, 0.5047, 0.9994], ["Si", 0.6671, 0.8336, 0.0009], ["Si", 0.501, 0.0023, 0.9987], ["Si", 0.6713, 0.336, 0.9993], ["Si", 0.8332, 0.6677, 0.9986], ["Si", 0.8348, 0.1678, 0.0014], ["C", 0.1659, 0.6681, 0.0141], ["C", 0.3332, 0.0025, 0.0123], ["C", 0.1667, 0.1695, 0.0146], ["C", 0.3321, 0.5019, 0.0143], ["C", 0.4989, 0.8342, 0.0131], ["C", 0.5007, 0.3357, 0.0122], ["C", 0.6667, 0.6676, 0.0139], ["C", 0.8331, 0.0002, 0.0147], ["C", 0.6663, 0.1671, 0.0139], ["C", 0.8343, 0.5024, 0.0137], ["C", 0.0004, 0.8343, 0.0136], ["C", 0.9995, 0.3357, 0.0144], ["Si", 0.1662, 0.6667, 0.0567], ["Si", 0.3332, 0.0005, 0.0561], ["Si", 0.167, 0.1672, 0.0569], ["Si", 0.333, 0.5004, 0.0567], ["Si", 0.4996, 0.8334, 0.0565], ["Si", 0.5001, 0.3337, 0.056], ["Si", 0.6667, 0.6665, 0.0566], ["Si", 0.8332, 0.9997, 0.0571], ["Si", 0.6663, 0.1666, 0.0566], ["Si", 0.8335, 0.5004, 0.0564], ["Si", 1.0, 0.833, 0.0564], ["Si", 0.0, 0.334, 0.0568], ["C", 0.1667, 0.5, 0.0709], ["C", 0.3333, 0.8333, 0.0709], ["C", 0.1667, 1.0, 0.0709], ["C", 0.3333, 0.3333, 0.0709], ["C", 0.5, 0.6667, 0.0709], ["C", 0.5, 0.1667, 0.0709], ["C", 0.6667, 0.5, 0.0709], ["C", 0.8333, 0.8333, 0.0709], ["C", 0.6667, 1.0, 0.0709], ["C", 0.8333, 0.3333, 0.0709], ["C", 0.0, 0.6667, 0.0709], ["C", 0.0, 0.1667, 0.0709], ["Si", 0.1667, 0.5, 0.1136], ["Si", 0.3333, 0.8333, 0.1136], ["Si", 0.1667, 1.0, 0.1136], ["Si", 0.3333, 0.3333, 0.1136], ["Si", 0.5, 0.6667, 0.1136], ["Si", 0.5, 0.1667, 0.1136], ["Si", 0.6667, 0.5, 0.1136], ["Si", 0.8333, 0.8333, 0.1136], ["Si", 0.6667, 1.0, 0.1136], ["Si", 0.8333, 0.3333, 0.1136], ["Si", 0.0, 0.6667, 0.1136], ["Si", 0.0, 0.1667, 0.1136], ["C", 0.1667, 0.6667, 0.1278], ["C", 0.3333, 0.0, 0.1278], ["C", 0.1667, 0.1667, 0.1278], ["C", 0.3333, 0.5, 0.1278], ["C", 0.5, 0.8333, 0.1278], ["C", 0.5, 0.3333, 0.1278], ["C", 0.6667, 0.6667, 0.1278], ["C", 0.8333, 0.0, 0.1278], ["C", 0.6667, 0.1667, 0.1278], ["C", 0.8333, 0.5, 0.1278], ["C", 0.0, 0.8333, 0.1278], ["C", 0.0, 0.3333, 0.1278], ["Si", 0.1667, 0.6667, 0.1704], ["Si", 0.3333, 0.0, 0.1704], ["Si", 0.1667, 0.1667, 0.1704], ["Si", 0.3333, 0.5, 0.1704], ["Si", 0.5, 0.8333, 0.1704], ["Si", 0.5, 0.3333, 0.1704], ["Si", 0.6667, 0.6667, 0.1704], ["Si", 0.8333, 0.0, 0.1704], ["Si", 0.6667, 0.1667, 0.1704], ["Si", 0.8333, 0.5, 0.1704], ["Si", 0.0, 0.8333, 0.1704], ["Si", 0.0, 0.3333, 0.1704], ["C", 1.0, 0.5, 0.1845], ["C", 0.1667, 0.8333, 0.1845], ["C", 0.0, 0.0, 0.1845], ["C", 0.1667, 0.3333, 0.1845], ["C", 0.3333, 0.6667, 0.1845], ["C", 0.3333, 0.1667, 0.1845], ["C", 0.5, 0.5, 0.1845], ["C", 0.6667, 0.8333, 0.1845], ["C", 0.5, 1.0, 0.1845], ["C", 0.6667, 0.3333, 0.1845], ["C", 0.8333, 0.6667, 0.1845], ["C", 0.8333, 0.1667, 0.1845], ["Si", 1.0, 0.5, 0.2272], ["Si", 0.1667, 0.8333, 0.2272], ["Si", 0.0, 0.0, 0.2272], ["Si", 0.1667, 0.3333, 0.2272], ["Si", 0.3333, 0.6667, 0.2272], ["Si", 0.3333, 0.1667, 0.2272], ["Si", 0.5, 0.5, 0.2272], ["Si", 0.6667, 0.8333, 0.2272], ["Si", 0.5, 1.0, 0.2272], ["Si", 0.6667, 0.3333, 0.2272], ["Si", 0.8333, 0.6667, 0.2272], ["Si", 0.8333, 0.1667, 0.2272], ["C", 0.1667, 0.6667, 0.2414], ["C", 0.3333, 0.0, 0.2414], ["C", 0.1667, 0.1667, 0.2414], ["C", 0.3333, 0.5, 0.2414], ["C", 0.5, 0.8333, 0.2414], ["C", 0.5, 0.3333, 0.2414], ["C", 0.6667, 0.6667, 0.2414], ["C", 0.8333, 0.0, 0.2414], ["C", 0.6667, 0.1667, 0.2414], ["C", 0.8333, 0.5, 0.2414], ["C", 0.0, 0.8333, 0.2414], ["C", 0.0, 0.3333, 0.2414], ["H", 0.1667, 0.6667, 0.2656], ["H", 0.3333, 0.0, 0.2656], ["H", 0.1667, 0.1667, 0.2656], ["H", 0.3333, 0.5, 0.2656], ["H", 0.5, 0.8333, 0.2656], ["H", 0.5, 0.3333, 0.2656], ["H", 0.6667, 0.6667, 0.2656], ["H", 0.8333, 0.0, 0.2656], ["H", 0.6667, 0.1667, 0.2656], ["H", 0.8333, 0.5, 0.2656], ["H", 0.0, 0.8333, 0.2656], ["H", 0.0, 0.3333, 0.2656], ["O", 0.0025, 0.0099, 0.9643], ["O", 0.6758, 0.2695, 0.8981], ["Sc", 0.172, 0.6086, 0.8118], ["O", 0.1372, 0.1924, 0.7219], ["O", 0.8707, 0.7953, 0.7105], ["O", 0.1337, 0.3412, 0.8138], ["Y", 0.26, 0.8257, 0.7444], ["O", 0.4972, 0.9578, 0.8613], ["Y", 0.1188, 0.9553, 0.9293], ["O", 0.5364, 0.5848, 0.7136], ["O", 0.7636, 0.4807, 0.722], ["O", 0.1968, 0.3108, 0.8981], ["O", 0.6539, 0.1674, 0.7776], ["Y", 0.5751, 0.9163, 0.6842], ["O", 0.0099, 0.4963, 0.7728], ["O", 0.8499, 0.6684, 0.6558], ["O", 0.4801, 0.0041, 0.6543], ["Y", 0.9688, 0.1349, 0.6864], ["O", 0.3082, 0.6918, 0.7765], ["O", 0.3409, 0.7737, 0.9059], ["O", 0.3213, 0.6704, 0.9624], ["O", 0.4469, 0.269, 0.7795], ["O", 0.6839, 0.33, 0.9623], ["Y", 0.8468, 0.8858, 0.7516], ["Sc", 0.1306, 0.9342, 0.8065], ["O", 0.2506, 0.9895, 0.7116], ["O", 0.3049, 0.9891, 0.7764], ["O", 0.1035, 0.7844, 0.8996], ["O", 0.0093, 0.8112, 0.7688], ["O", 0.0733, 0.6883, 0.7148], ["Y", 0.8579, 0.3248, 0.9319], ["O", 0.3477, 0.4407, 0.765], ["Y", 0.8135, 0.3632, 0.8021], ["Sc", 0.4594, 0.7491, 0.869], ["Y", 0.5799, 0.4551, 0.749], ["O", 0.5038, 0.0021, 0.9608], ["O", 0.7893, 0.088, 0.904], ["Y", 0.4998, 0.1849, 0.9326], ["O", 0.167, 0.8115, 0.6555], ["Sc", 0.4291, 0.6453, 0.7458], ["Y", 0.3436, 0.3891, 0.6887], ["O", 0.4823, 0.4544, 0.8308], ["O", 0.2422, 0.5016, 0.7163], ["O", 0.1407, 0.7728, 0.8334], ["Y", 0.6789, 0.6499, 0.8173], ["O", 0.4346, 0.2783, 0.7164], ["Y", 0.1859, 0.6174, 0.683], ["Y", 0.5518, 0.3624, 0.8664], ["Y", 0.9672, 0.6225, 0.8671], ["O", 0.6796, 0.8238, 0.6558], ["Y", 0.8024, 0.3574, 0.6867], ["O", 0.9915, 0.4867, 0.6557], ["O", 0.5096, 0.3968, 0.913], ["O", 0.1672, 0.3385, 0.9636], ["Sc", 0.3196, 0.3325, 0.8029], ["O", 0.3211, 0.0699, 0.9014], ["O", 0.4913, 0.5158, 0.9625], ["O", 0.3671, 0.6833, 0.6549], ["O", 0.3316, 0.1857, 0.6555], ["Sc", 0.2739, 0.1389, 0.7454], ["O", 0.3129, 0.0718, 0.8354], ["O", 0.0052, 0.506, 0.9624], ["O", 0.7594, 0.5233, 0.7859], ["O", 0.8394, 0.1628, 0.9644], ["O", 0.8746, 0.1519, 0.8464], ["Sc", 0.9242, 0.6076, 0.7503], ["O", 0.1516, 0.1264, 0.7865], ["Sc", 0.7421, 0.1323, 0.7408], ["O", 0.642, 0.7073, 0.7696], ["O", 0.01, 0.9894, 0.6569], ["Sc", 0.3122, 0.3522, 0.9347], ["Sc", 0.6947, 0.6689, 0.6814], ["O", 0.8989, 0.8898, 0.9104], ["Y", 0.6687, 0.6267, 0.9285], ["O", 0.9203, 0.2862, 0.7183], ["Sc", 0.8374, 0.9986, 0.9394], ["Sc", 0.0507, 0.8454, 0.6861], ["Y", 0.8239, 0.9337, 0.8686], ["Sc", 0.1526, 0.6635, 0.9312], ["O", 0.5184, 0.5087, 0.6551], ["O", 0.8276, 0.667, 0.962], ["O", 0.5825, 0.7542, 0.906], ["Y", 0.1037, 0.3525, 0.7514], ["O", 0.7466, 0.5831, 0.8641], ["O", 0.8917, 0.1164, 0.7706], ["O", 0.8177, 0.1599, 0.6562], ["O", 0.0212, 0.4904, 0.9005], ["O", 0.163, 0.8252, 0.9617], ["Sc", 0.9812, 0.1261, 0.8095], ["Sc", 0.2938, 0.9287, 0.869], ["O", 0.9783, 0.4712, 0.8367], ["O", 0.4124, 0.7958, 0.7179], ["Sc", 0.4747, 0.1251, 0.8022], ["O", 0.636, 0.3117, 0.6551], ["O", 0.9431, 0.9266, 0.827], ["Y", 0.1012, 0.3824, 0.8648], ["O", 0.3199, 0.1746, 0.961], ["O", 0.2773, 0.5985, 0.8491], ["O", 0.6333, 0.7922, 0.8439], ["O", 0.1538, 0.3264, 0.657], ["Sc", 0.4415, 0.1349, 0.6848], ["O", 0.636, 0.2519, 0.8363], ["Sc", 0.4852, 0.8187, 0.9381], ["O", 0.6686, 0.8363, 0.9629], ["O", 0.6148, 0.1341, 0.7068], ["O", 0.7605, 0.9783, 0.717], ["Sc", 0.6894, 0.1389, 0.8669]]}, "definitions": "The barrier for holes is the channel's valence edge less the insulator's, and that for electrons is the insulator's conduction edge less the channel's. By our own rule, the glass's valence edge passes over one filled level for every 20 anions, which in oxides usually puts it 0.2 to 0.7 eV under the highest, and with nitrogen can put it further. Its conduction edge passes over up to as many empty levels that are spread over fewer than ten atoms.", "run_times": ["r²SCAN and HSE06 on the channel's crystal (8 atoms): 8 s on 16 vCPUs (Intel Xeon).", "melt, quench and vibrations of the glass with PET-MAD, 6 runs (100 atoms): 1,968 to 2,043 s each on 4 vCPUs (AMD EPYC).", "r²SCAN relaxation of the glass in the DFT code, 6 runs (100 atoms): 74 to 296 s each on 16 vCPUs (AMD EPYC).", "levels of the glass in the DFT code, once with HSE06 and twice with dielectric-dependent PBE0, 6 runs (100 atoms): 212 to 437 s each on 16 vCPUs (AMD EPYC, Intel Xeon).", "melt and quench of the insulator on the channel with PET-MAD, 10 runs (275 atoms): 1,069 to 1,766 s each on 16 vCPUs (AMD EPYC).", "r²SCAN relaxation of the stack in the DFT code, 10 runs (371 atoms): 182 to 312 s each on 16 vCPUs (AMD EPYC, Intel Xeon)."]}